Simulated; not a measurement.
{"formula": "Be4H7F", "space_group": "Pmn2_1", "property": "refractive index and optical absorption", "method": {"name": "r²SCAN by independent particles, moved to HSE06's gap, without excitons, local fields, phonons or spin–orbit coupling", "program": "dft", "known_error": "In our tests on 54 crystals with direct gaps over 1.2 eV, it missed the refractive index measured below the gap by 3% on average, while Abbe numbers were about a quarter too high, and absorption near the edge was often only half the measured."}, "notes": ["The onsets rest on HSE06's gap, which is too narrow in such halides, and leave out excitons, which lower a real edge and so take back part of that error. In our tests on five, that gap lay from 1.5 eV under the measured edge of absorption to 0.3 above it.", "Coordinates of k are in the reciprocal axes of the conventional cell.", "The remaining notes are on the crystal's structure and ground state.", "The gap in r²SCAN is typically 20 to 30% too narrow, by our tests."], "structure": {"cell": {"a": 11.565, "b": 4.475, "c": 4.089}, "sites": [["Be", "4b", 0.0892, 0.0061, 0], ["Be", "4b", 0.248, 0.6664, 0.3091], ["H", "2a", 0, 0.833, 0.8254], ["H", "4b", 0.1435, 0.8086, 0.226], ["H", "4b", 0.1552, 0.149, 0.7491], ["H", "4b", 0.235, 0.6142, 0.6519], ["F", "2a", 0, 0.2101, 0.182]], "relaxed_in": "r²SCAN", "starting_structure": "a calculated one from the Alexandria database"}, "values": {"refractive_index_at_long_wavelengths": 1.61, "electronic_permittivity": 2.59, "refractive_index_at_589_nm": 1.63, "refractive_index_at_589_nm_by_polarisation": {"along a": 1.64, "along b": 1.62, "along c": 1.64}, "birefringence_at_long_wavelengths": 0.023, "birefringence_at_589_nm": 0.025, "abbe_number": 43, "onset_of_direct_absorption_at_1_per_μm_eV": 7.28, "onset_above_band_gap_eV": 0.12, "onset_of_direct_absorption_at_10_per_μm_eV": 7.83, "direct_absorption_at_589_nm_per_μm": 0, "efficiency_of_an_ideal_solar_cell_0.5_μm_thick_by_direct_absorption_percent": 0.0}, "ground_state": {"method": "r²SCAN", "program": "dft", "energy_above_hull_meV_per_atom": 62, "magnetic_order": "none"}, "notes_on_the_results": {"notes": ["Every transition is moved up by 0.76 eV, which makes the least direct gap 7.26 eV, as in HSE06. The band gap in HSE06 is 7.16 eV, and without phonons nothing is absorbed between the two.", "The transition across r²SCAN's least direct gap, at a point near k = (0, 0.21, 0), is weak: its Kane energy 2|p|²/m is 0.48 eV, as a mean over polarisations (0.00 along a, 0.21 along b and 1.2 along c). The first transition at that point whose mean Kane energy is 1 eV or more lies 0.46 eV higher.", "Some polarisation reaches 1 per μm at 7.26 eV, and at 7.35 eV all of them do, a spread of 0.09 eV. By axis, it is first reached at 7.35 eV along a, 7.34 eV along b and 7.26 eV along c.", "Up to 14 eV, the mean ε₂, smoothed by 0.1 eV, has a peak of 6.5 at 8.8 eV."]}, "run_times": {"this_property": ["HSE06 single point with band energies (24 atoms, 36 k-points, bands at 8 k-points): 15 s on 16 vCPUs (Intel Xeon).", "r²SCAN single point with independent-particle optics (24 atoms, 80 k-points, 40-point k-mesh for the optics, 83 bands, k·p interpolation between the k-points): 51 s on 4 vCPUs (Intel Xeon).", "r²SCAN single point with independent-particle optics (24 atoms, 80 k-points, 1 k-point for the optics, 44 empty bands): 21 s on 4 vCPUs (Intel Xeon).", "Together these used 8.8 vCPU-minutes."]}}